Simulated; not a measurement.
{"formula": "RbMgCl3", "space_group": "P6_3/mmc", "property": "surface energy and band edges", "of": {"face": "(1 0 -1 0)", "terminations": ["2 Cl, with RbMg2Cl at 1.00 Å beneath it as cut", "Rb2Cl2, with 2 Cl at 1.05 Å beneath it as cut"]}, "method": {"name": "r²SCAN+rVV10 on a slab, with HSE06 for the band edges that are marked so", "program": "dft", "known_error": "In our tests on ten faces, ionisation energies were on average 0.4 eV off in HSE06 and 0.8 in r²SCAN, and up to 1.1 and 1.7 too low (MgO), and seven faces' affinities 0.3 and 0.4 eV off on average, and up to 0.9 and 1.2; the surface energy is untested."}, "notes": ["The band edges are the crystal's own, and leave out the face's states in the gap, which either side may hold.", "The cut breaks 19.3 Rb–Cl (3.52 to 3.62 Å) and 2.4 Mg–Cl (2.46 Å) bonds per nm², for the two new faces together.", "The slab's two sides differ, so its energy and stress are their means, and any pair of numbers is in the order of the terminations.", "The slab is bare and stoichiometric. A learned potential (PET-OMat) chose its cut and starting positions, from which r²SCAN+rVV10 relaxed it, with its middle held. A reconstruction may have been missed.", "The remaining notes are on the crystal's structure and ground state.", "The gap of a halide in r²SCAN+rVV10 is typically 25 to 35% too narrow, by our tests."], "caution": "Some of these results are doubtful; see the notes after them.", "structure": {"cell": {"a": 7.036, "c": 11.773}, "sites": [["Rb", "2a", 0, 0, 0], ["Rb", "2c", "1/3", "2/3", 0.25], ["Mg", "4f", "1/3", "2/3", 0.6184], ["Cl", "6g", 0.5, 0, 0], ["Cl", "6h", 0.8274, 0.6548, 0.25]], "relaxed_in": "r²SCAN+rVV10", "starting_structure": "a calculated one from the Materials Project", "slab": {"atoms": 60, "thickness_A": 18.3, "surface_cell": {"a": 7.04, "b": 11.77, "gamma": 90.0}}}, "values": {"mean_surface_energy_J_per_m2": 0.32, "ionisation_energy_eV": [7.27, 6.6], "electron_affinity_eV": [1.45, 0.78], "ionisation_energy_hse06_eV": [7.85, 7.18], "electron_affinity_hse06_eV": [1.4, 0.73], "filled_surface_states_above_valence_top_eV": 0.16, "empty_surface_states_below_conduction_bottom_eV": 0.16, "mean_tensile_surface_stress_averaged_over_directions_N_per_m": 0.1, "outer_atoms_move_out_from_slab_middle_A": [{"Cl": -0.15}, {"Rb": -0.29, "Cl": -0.06}]}, "ground_state": {"method": "r²SCAN+rVV10", "program": "dft", "energy_above_hull_meV_per_atom": 0, "magnetic_order": "none"}, "notes_on_the_results": {"notes": ["The lowest of the face's empty states lies only 0.94 eV under the lower of the two vacuum levels. If it's on that side, it may reach well outside the face.", "Another cut of this face gives 0.3 J/m²."]}, "run_times": {"this_property": ["The learned potential PET-OMat, first guess at the structure, which DFT may not use (20 atoms): 14 s on 4 vCPUs (Intel Xeon).", "The learned potential PET-OMat, screening and relaxations of candidate slabs, 4 runs: from 1.8 min (at most 128 atoms, 1 face) to 9.1 min (at most 128 atoms, 13 faces) on 16 vCPUs (AMD EPYC), summing to 20 min.", "r²SCAN+rVV10 single point, 11 runs (cell with vacuum): from 23 s (40 atoms, 2 k-points) to 1.8 min (100 atoms, 6 k-points) on 16 vCPUs (Intel Xeon), summing to 7.9 min.", "r²SCAN+rVV10 single point, 11 runs: from 12 s (20 atoms, 30 k-points) to 1.8 min (40 atoms, 6 k-points, cell with vacuum) on 4 vCPUs, summing to 7.9 min.", "r²SCAN+rVV10 relaxation in a fixed cell, 3 runs (cell with vacuum): from 54 s (40 atoms, 6 k-points, 4 steps) to 68 s (60 atoms, 3 k-points, 5 steps) on 4 vCPUs, summing to 3.1 min.", "r²SCAN+rVV10 relaxation in a fixed cell, 7 runs (cell with vacuum): from 27 s (60 atoms, 6 k-points, 5 steps) to 89 s (100 atoms, 3 k-points, 6 steps) on 16 vCPUs, summing to 6.8 min.", "r²SCAN+rVV10 single point with band energies, 5 runs (cell with vacuum): from 70 s (60 atoms, 6 k-points, bands at 14 k-points) to 5.4 min (100 atoms, 6 k-points, bands at 14 k-points) on 16 vCPUs (Intel Xeon), summing to 13 min.", "r²SCAN+rVV10 single point with band energies (20 atoms, 18 k-points, bands at 1 k-point): 7 s on 4 vCPUs (AMD EPYC).", "HSE06 single point, 6 runs: from 19 s (20 atoms, 18 k-points) to 3.0 min (40 atoms, 4 k-points, cell with vacuum) on 16 vCPUs (Intel Xeon), summing to 9.2 min.", "Together these used 16 vCPU-hours.", "These runs were for 5 cuts of its faces together."]}}